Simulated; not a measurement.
{"formula": "Sr3VO6", "space_group": "Cmc2_1", "property": "band gap and magnetic moments under pressure", "method": {"name": "r²SCAN, from cells of slightly less and more volume with the shape and atoms relaxed, at 0 K", "program": "dft", "known_error": "In our tests of r²SCAN on nine mostly stiff crystals without moments, the gap's dE/d ln V was on average 1.0 eV from the measured one and its dE/dP 7 meV per GPa, though a soft crystal's error per GPa can be many times that, and those tests say nothing of a magnet's slopes."}, "notes": ["The remaining notes are on the crystal's structure and ground state.", "Where the moments lie on non-metals, the gap in r²SCAN can be far narrower than a hybrid functional's.", "r²SCAN can choose the wrong magnetic order, or give one to a crystal that really has none."], "caution": "Some of these results are doubtful; see the notes after them.", "values": {"gap_slope_with_pressure_meV_per_GPa": -8.0, "gap_slope_with_log_volume_eV": 0.5, "least_direct_gap_slope_with_log_volume_eV": 0.5, "log_moment_slope_with_log_volume": 0.13, "hydrostatic_bulk_modulus_GPa": 62.0}, "structure": {"cell": {"a": 9.893, "b": 12.388, "c": 5.439}, "sites": [["Sr", "4a", 0, 0.1039, 0], ["Sr", "8b", 0.1938, 0.3912, 0.0339], ["V", "4a", 0, 0.3047, 0.5765], ["O", "4a", 0, 0.2939, 0.2601], ["O", "4a", 0, 0.4353, 0.6798], ["O", "8b", 0.1382, 0.2445, 0.7071], ["O", "8b", 0.1626, 0.0091, 0.2682]], "relaxed_in": "r²SCAN", "starting_structure": "a calculated one from the Alexandria database"}, "ground_state": {"method": "r²SCAN", "program": "dft", "energy_above_hull_meV_per_atom": 79, "band_gap_eV": 1.38, "magnetic_order": "antiferromagnetic"}, "notes_on_the_results": {"notes": ["With 2% less and more volume (steps of 0.02 in ln V), and the shape and atoms relaxed, in the same magnetic order, the pressure changes by +1.33 and −1.15 GPa, which is a bulk modulus of 62.0 GPa. Each 1% of volume changes a by 0.33%, b by 0.50% and c by 0.17%.", "The r²SCAN gap changes by −10 meV when squeezed and by +10 meV when stretched, so dE/d ln V is 0.50 eV and dE/dP is −8.0 meV per GPa.", "The gap stays direct, so the least direct gap has nearly the same slope.", "The integral of the spin density's size, which is 0.11 μB per atom, changes by −0.25% when squeezed and by +0.28% when stretched, so d ln m/d ln V is 0.13.", "A slope of under 1 eV in the volume is within the method's error, so even its sign is unsure.", "The remaining notes are on the crystal's structure and ground state.", "In its magnetic order, a distortion strains the crystal by up to 0.4% and shifts atoms by up to 0.08 Å, which is averaged out in the structure that is given."]}, "run_times": {"this_property": ["r²SCAN relaxation in a fixed cell, 7 runs (40 atoms, 4×4×4 k-mesh, spin-polarised): from 2.6 min (4 steps) to 4.1 min (6 steps) on 16 vCPUs (AMD EPYC), summing to 24 min.", "r²SCAN single point with band energies, 3 runs (40 atoms, 4×4×4 k-mesh, bands at 44 k-points, spin-polarised): 2.3 to 2.5 min each on 16 vCPUs (AMD EPYC), summing to 7.3 min.", "Together these used 8.4 vCPU-hours."]}}